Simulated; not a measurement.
{"formula": "KNbSiO5", "space_group": "C2/c", "property": "refractive index and optical absorption", "method": {"name": "r²SCAN by independent particles, moved to HSE06's gap, without excitons, local fields, phonons or spin–orbit coupling", "program": "dft", "known_error": "In our tests on 54 crystals with direct gaps over 1.2 eV, it missed the refractive index measured below the gap by 3% on average, while Abbe numbers were about a quarter too high, and absorption near the edge was often only half the measured."}, "notes": ["The onsets share the error of HSE06's gap. In our tests on 35 oxides of early transition metals to which it gave over 4 eV, HSE06's gap was always wider than the measured one, mostly an edge of absorption, by 1.0 eV on average.", "Coordinates of k are in the reciprocal axes of the conventional cell.", "The remaining notes are on the crystal's structure and ground state.", "In a wide-gap oxide of Ti, V, Nb, Ta, Mo or W, the gap in r²SCAN is typically 0 to 15% below the measured edge of absorption, by our tests."], "values": {"refractive_index_at_long_wavelengths": 1.94, "electronic_permittivity": 3.77, "refractive_index_at_589_nm": 2.0, "refractive_index_at_589_nm_by_polarisation": {"nearly perpendicular to the bc plane": 1.93, "along b": 1.96, "at 4° from c": 2.1}, "birefringence_at_long_wavelengths": 0.146, "birefringence_at_589_nm": 0.164, "abbe_number": 23, "onset_of_direct_absorption_at_1_per_μm_eV": 4.46, "onset_above_band_gap_eV": 0.16, "onset_of_direct_absorption_at_10_per_μm_eV": 4.81, "direct_absorption_at_589_nm_per_μm": 0, "efficiency_of_an_ideal_solar_cell_0.5_μm_thick_by_direct_absorption_percent": 0.0}, "structure": {"cell": {"a": 6.931, "b": 9.022, "c": 7.438, "beta": 115.94}, "sites": [["K", "4e", 0, 0.3314, 0.25], ["Nb", "4a", 0, 0, 0], ["Si", "4e", 0, 0.6874, 0.25], ["O", "4e", 0, 0.0575, 0.25], ["O", "8f", 0.0801, 0.2059, 0.6165], ["O", "8f", 0.1971, 0.4222, 0.8918]], "relaxed_in": "r²SCAN", "starting_structure": "a calculated one from the Alexandria database"}, "ground_state": {"method": "r²SCAN", "program": "dft", "energy_above_hull_meV_per_atom": 62, "magnetic_order": "none"}, "notes_on_the_results": {"notes": ["Every transition is moved up by 1.02 eV, which makes the least direct gap 4.36 eV, as in HSE06. The band gap in HSE06 is 4.29 eV, and without phonons nothing is absorbed between the two.", "The transition across r²SCAN's least direct gap, at a point near k = (0.42, 0.08, −0.01), is weak: its Kane energy 2|p|²/m is 0.01 eV, as a mean over polarisations. The first transition at that point whose mean Kane energy is 1 eV or more lies 0.85 eV higher.", "Some polarisation reaches 1 per μm at 4.44 eV, and at 4.59 eV all of them do, a spread of 0.14 eV. The first polarisation lies nearly perpendicular to the bc plane and the last along b, 90° apart.", "Up to 11 eV, the mean ε₂, smoothed by 0.1 eV, has peaks of 7.8 at 5.5 eV and 2.7 at 10.2 eV."]}, "run_times": {"this_property": ["HSE06 single point with band energies (16 atoms, 30 k-points, bands at 7 k-points): 19 s on 16 vCPUs (Intel Xeon).", "r²SCAN single point with independent-particle optics (16 atoms, 84 k-points, 113 bands, k·p interpolation between the k-points): 88 s on 4 vCPUs (Intel Xeon).", "r²SCAN single point with independent-particle optics (16 atoms, 84 k-points, 1 k-point for the optics, 35 empty bands): 32 s on 4 vCPUs (Intel Xeon).", "Together these used 13 vCPU-minutes."]}}